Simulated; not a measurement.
{"formula": "MgFe2P2", "space_group": "I4/mmm", "property": "magnetic ground state among collinear orders", "method": {"name": "r²SCAN", "program": "dft", "known_error": "On metals of V to Ni other than oxides and halides in our tests, it told rightly whether a magnet has a net moment or is an antiferromagnet in 82 of 96, made strong magnets' net moments 14% too large on average, and gave moments to 13 of 22 that have no magnetic order. Its competing phases and elements may have used any of our builds. Put on one zero, their energies agreed within 0.13 meV per atom in nine of ten, but about one magnetic run in fifty ended in another state."}, "notes": ["The moments are spins alone, and a site's is that within a sphere whose radius is about 0.4 of its atom's shortest bond.", "r²SCAN puts the magnetic metals Cr, Fe and Co too low in energy beside many of their compounds, so one that has been made can seem unstable, most of all where that element is among its competing phases.", "Plain r²SCAN's moments in the antiferromagnetic metals that we tested were about right where the measured ones are large, but 1 to 2 μB too high where those are about 2 μB or less. Plain r²SCAN also gives moments, small or large, to many metals that have no magnetic order.", "In square sheets of Fe in tetrahedra, r²SCAN gives moments that are too large, and often a gap. Real crystals with such sheets are mostly metals, with smaller moments or, as in FeSe and LiFeAs, no magnetic order."], "caution": "Some of these results are doubtful; see the notes after them.", "values": {"magnetic_order": "antiferromagnetic", "kind_of_order_is_decided_in_this_method": true, "net_moment_μB_per_formula_unit": 0.0, "site_moments_μB": {"Fe": [1.04, -1.04]}, "list_of_orders": [{"order": "spins opposed in all of the Fe–Fe pairs at 2.66 Å (0.6 μB on Fe)", "energy_meV_per_magnetic_atom": -2.6}, {"order": "no moments", "energy_meV_per_magnetic_atom": 0}]}, "structure": {"cell": {"a": 3.775, "c": 9.051}, "sites": [["Mg", "2a", 0, 0, 0], ["Fe", "4d", 0, 0.5, 0.25], ["P", "4e", 0, 0, 0.3754]], "relaxed_in": "r²SCAN", "starting_structure": "a calculated one from the Alexandria database"}, "ground_state": {"method": "r²SCAN", "program": "dft", "energy_above_hull_meV_per_atom": 76}, "notes_on_the_results": {"notes": ["By their coarse meshes of k-points, the list's energies can be several meV off.", "Spins are opposed in half of the Fe–Fe pairs at 2.67 Å and in all at 3.78 Å.", "This is the lowest state found from 15 collinear starts. The list's distances and energies, per Fe, are from rougher runs with fewer k-points, on the structure relaxed from parallel spins. The order that ends lowest has half at 2.66 Å opposed. With the two compared states relaxed and with the full k-points, this state lies 7.9 meV per Fe below the state without moments. The order that is lowest in the list ends 2.3 meV per Fe above this one.", "In its magnetic order, a distortion strains the crystal by up to 1.3%, which is averaged out in the structure that is given."]}}